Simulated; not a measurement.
{"formula": "Ag2CdO4", "space_group": "I4_1/a", "property": "point defect", "of": {"defect": "interstitial Ag"}, "method": {"name": "HSE06 supercell at one k-point, with the atoms held where r²SCAN left them after a search in PBEsol, and corrected for its size", "program": "VASP 6.6.1, with our DFT code for the band gap and the permittivities, and pydefect 0.10.1 for the correction", "known_error": "This sort of defect wasn't checked systematically, but donors' levels deeper than 0.1 eV were 0.3 eV from measured ones on average, and anion vacancies' 0.5 eV."}, "notes": ["Charges from +3 to +1 were calculated, in a supercell of 70 atoms whose images lie 10.0 Å apart. There, at one mean-value k-point, away from Γ, VASP relaxed ten defect structures with PBEsol, and then, with r²SCAN, the best at each charge that the defect held. A relaxation stops, often at its first step in the second functional, once it is predicted to gain under 4 meV more in the first or 8 meV in the second, and that gain is counted. One that runs out of steps may have up to 50 meV left. The size correction (after Kumagai and Oba) uses a static permittivity of 11.9 to 16.8 by axis.", "VASP then ran HSE06 on four of the defect's structures and on the perfect cell, with the atoms held. Those are the states that were stable in r²SCAN or might become so, with any other spin that lay lowest in PBEsol but that neither of the two could hold, and the hybrid hasn't tested any other charge. The valence-band top is the perfect cell's highest level, moved by r²SCAN's step from its k-point to the true top, and the gap of 2.2 eV is HSE06's by our DFT code.", "Each charge's spin was chosen at a k-point that splits degenerate levels, and in PBEsol unless another came close there, so a higher one may be the true one. Only its likeliest places were calculated, so a lower one may have been missed. Only the nearest neighbours are listed, so longer bonds may be left out.", "The remaining notes are on the crystal's structure and ground state.", "The gap of an oxide of Zn, Cd, In or tetravalent Sn in r²SCAN is often half the real one."], "caution": "Some of these results are doubtful; see the notes after them.", "structure": {"origin_choice": 2, "cell": {"a": 5.874, "c": 10.033}, "sites": [["Ag", "8c", 0, 0, 0], ["Cd", "4b", 0, 0.25, 0.625], ["O", "16f", 0.1541, 0.0503, 0.8245]], "relaxed_in": "r²SCAN", "starting_structure": "a guess, made by putting other elements into another crystal's structure, and relaxing or resizing it with learned potentials"}, "values": {"host_band_gap_eV": 2.15, "stable_charges": [2, 1, 0], "further_charges_may_be_stable": true, "transition_levels": [{"charges": "+2/+1", "above_valence_band_eV": 0.64, "below_conduction_band_eV": 1.51}, {"charges": "+1/0", "above_valence_band_eV": 2.14, "below_conduction_band_eV": 0.01}]}, "ground_state": {"method": "r²SCAN", "program": "our DFT code", "energy_above_hull_meV_per_atom": 0, "magnetic_order": "none"}, "notes_on_the_results": {"notes": ["As the Fermi level rises through the gap, the defect's charge goes from +2 to +1, then 0. (+2/+1) lies 0.64 eV above the valence-band top and 1.51 eV below the conduction-band bottom. (+1/0) lies 2.14 eV above the valence-band top and 0.01 eV below the conduction-band bottom. No negative state was found to be stable in the gap (but no starting structure put a second electron into the first one's distortion).", "Counting from the valence-band top, the study from r²SCAN's energies, in the same gap, has (+2/+1) at 0.95 eV; (+1/0) at 2.10 eV. That study's energy at a charge of 0 isn't plain r²SCAN's, whose self-interaction tends to spread a carrier. The trapped electron's energy is taken from its orbital, as calculated in the same structure without that carrier. Not all of that study's levels are settled.", "At a charge of +2, with one unpaired electron and 35% of the atoms' spin on one Ag, it has 2 O at 1.95 Å. At a charge of +1, it has 3 O at 2.00 to 2.29 Å. At a charge of 0, with one unpaired electron and 39% of the atoms' spin on one Ag, it has 3 O at 2.00 to 2.29 Å.", "At a charge of +3, HSE06 leaves a force of 0.8 eV/Å, net of any in the perfect cell, on an atom of a localised state that misses being stable by 0.39 eV, so that state might gain up to some tenths of an eV by relaxing.", "Where Ag has a partly filled d or f shell, its levels are less sure, since its structures and spins come from semilocal functionals, and a hybrid too can misplace such a shell. No run was made at a negative charge, since the search stops where PBEsol shows no level of the defect's own for more electrons, so such a state isn't ruled out."]}, "run_times": {"this_property": ["Our DFT code, r²SCAN single point (14 atoms, 4×4×4 k-mesh): 5 s on 4 vCPUs (AMD EPYC).", "Our DFT code, HSE06 single point with band energies (14 atoms, 5×5×5 k-mesh, bands at 2 k-points): 81 s on 16 vCPUs (AMD EPYC).", "Our DFT code, r²SCAN single point with band energies (14 atoms, 5×5×5 k-mesh, bands at 4 k-points): 9 s on 4 vCPUs (AMD EPYC).", "Our DFT code, r²SCAN DFPT Γ-point phonons, permittivity and Born charges with their ground state (14 atoms, 128 k-points, further k-points of its own for the field's response): 59 s on 16 vCPUs (AMD EPYC).", "pydefect, finite-size charge corrections, 20 runs: 2 to 4 s each on 4 vCPUs, summing to 44 s.", "Its runs, timed or not, include those on the perfect crystal, and the semilocal search for the defect's structures."]}}